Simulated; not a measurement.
{"formula": "CrCo2Zn2", "space_group": "I4/mmm", "property": "plasma frequency and Fermi velocity", "method": {"name": "r²SCAN", "program": "The DFT code and BoltzTraP2 26.3.1", "known_error": "In our tests on 28 metals, its plasma frequencies missed the measured ones by 13% in the median and were mostly too high, most of all in the magnets Fe and FeSn, at 1.7 and 2.6 times the measured."}, "notes": ["BoltzTraP2 interpolated the bands from 429 irreducible k-points. The sums over the Fermi surface are at 300 K, without spin–orbit coupling. The plasma frequency is Drude's, unscreened. All electrons are taken to have one mean free path λ, which isn't calculated. Correlations that make electrons heavier are left out.", "These are the figures of the magnetic order that is given, and can change much with that order.", "The remaining notes are on the crystal's structure and ground state.", "r²SCAN puts the magnetic metals Cr, Fe and Co too low in energy beside many of their compounds, so one that has been made can seem unstable, most of all where that element is among its competing phases.", "r²SCAN can give a metal moments that are too large, or that the real one lacks, and can choose the wrong order."], "values": {"plasma_frequency_eV": 3.67, "rms_fermi_velocity_1e5_m_per_s": 3.96, "resistivity_times_mean_free_path_1e-16_ohm_m2": 15.7, "lowest_plasma_frequency_eV": 1.55, "highest_plasma_frequency_eV": 4.36, "resistivity_times_mean_free_path_along_best_axis_1e-16_ohm_m2": 11.0, "resistivity_times_mean_free_path_along_worst_axis_1e-16_ohm_m2": 104}, "structure": {"cell": {"a": 2.872, "c": 14.521}, "sites": [["Cr", "2a", 0, 0, 0], ["Co", "4e", 0, 0, 0.4075], ["Zn", "4e", 0, 0, 0.1916]], "relaxed_in": "r²SCAN", "starting_structure": "a calculated one from the Alexandria database"}, "ground_state": {"method": "r²SCAN", "program": "dft", "energy_above_hull_meV_per_atom": 133, "magnetic_order": "antiferromagnetic"}, "notes_on_the_results": {"notes": ["The plasma frequency is 4.36 eV in the ab plane and 1.55 along c, with a root mean square of 3.67. On their own k-mesh, these sums have 0.39 states per eV and atom at the Fermi level.", "The resistivity times λ is 11.0 × 10⁻¹⁶ Ω m² in the ab plane and 104 along c, with a harmonic mean of 15.7."]}, "run_times": {"this_property": ["r²SCAN single point with band energies, 5 runs (10 atoms, 864 k-points, spin-polarised): from 14 s (bands at 77 k-points) to 28 s (bands at 320 k-points) on 16 vCPUs (AMD EPYC), summing to 1.9 min.", "BoltzTraP2, band interpolation and Boltzmann transport, 3 runs (10 atoms, 16 bands): from 8 s (180 irreducible k-points) to 10 s (77 irreducible k-points) on 4 vCPUs (AMD EPYC), summing to 26 s.", "Together these used 32 vCPU-minutes."]}}